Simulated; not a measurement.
{"formula": "NaPb2GaO6", "space_group": "R3", "property": "refractive index and optical absorption", "method": {"name": "r²SCAN by independent particles, moved to HSE06's gap, without excitons, local fields, phonons or spin–orbit coupling", "program": "dft", "known_error": "In our tests on 54 crystals with direct gaps over 1.2 eV, it missed the refractive index measured below the gap by 3% on average, while Abbe numbers were about a quarter too high, and absorption near the edge was often only half the measured."}, "notes": ["If p, d or f levels of Pb form a band edge, spin–orbit coupling mixes them, which can brighten a weak or forbidden transition, though not one that parity forbids, and can shrink the spread between polarisations.", "The onsets share the error of HSE06's gap. In our tests on 31 oxides and halides of Zn, Cd, Ga, In, Ge, Sn or Sb, HSE06's gap was nearly always narrower than the measured one, by 0.55 eV on average."], "caution": "Some of these results are doubtful; see the notes after them.", "structure": {"cell": {"a": 5.463, "c": 14.597}, "sites": [["Na", "3a", 0, 0, 0], ["Pb", "3a", 0, 0, 0.2157], ["Pb", "3a", 0, 0, 0.7209], ["Ga", "3a", 0, 0, 0.5139], ["O", "9b", 0.027, 0.3349, 0.1164], ["O", "9b", 0.0631, 0.6801, 0.2729]], "relaxed_in": "r²SCAN", "starting_structure": "a calculated one from the Alexandria database"}, "values": {"refractive_index_at_long_wavelengths": 2.31, "electronic_permittivity": 5.35, "refractive_index_at_589_nm": 2.66, "refractive_index_at_589_nm_by_polarisation": {"across c": 2.64, "along c": 2.7}, "birefringence_at_long_wavelengths": 0.065, "birefringence_at_589_nm": 0.058, "abbe_number": null, "onset_of_direct_absorption_at_1_per_μm_eV": 1.89, "onset_above_band_gap_eV": 0.35, "onset_of_direct_absorption_at_10_per_μm_eV": 2.52, "direct_absorption_at_589_nm_per_μm": 3.7, "efficiency_of_an_ideal_solar_cell_0.5_μm_thick_by_direct_absorption_percent": 22.3}, "ground_state": {"method": "r²SCAN", "program": "dft", "energy_above_hull_meV_per_atom": 21, "magnetic_order": "none"}, "notes_on_the_results": {"notes": ["Every transition is moved up by 0.66 eV, which makes the least direct gap 1.58 eV, as in HSE06. The band gap in HSE06 is 1.54 eV, and without phonons nothing is absorbed between the two.", "The transition across r²SCAN's least direct gap, at Γ, is weak: its Kane energy 2|p|²/m is 0.15 eV, as a mean over polarisations (0.23 across c and 0.00 along c). That is summed over the 2 transitions within about 0.03 eV of the lowest. The first transition at that point whose mean Kane energy is 1 eV or more lies 0.44 eV higher.", "Direct absorption that is under 1 per μm, but can still matter in a thick piece, begins at the least direct gap of 1.58 eV.", "Some polarisation reaches 1 per μm at 1.82 eV, and at 1.99 eV all of them do, a spread of 0.16 eV. By axis, it is first reached at 1.82 eV across c and 1.99 eV along c.", "Up to 9 eV, the mean ε₂, smoothed by 0.1 eV, has peaks of 4.2 at 3.9 eV, 4.9 at 4.9 eV and 4.5 at 8.8 eV.", "Light of 589 nm lies above the direct gap, so the index there is the real part of a complex one, which we haven't tested and which can change fast with the wavelength. The mean index rises by 0.0588 from 656 to 486 nm, for an Abbe number of 28.2, which doesn't count, since the crystal absorbs at or near those wavelengths.", "Sunlight (AM1.5G) offers 27.5 mA/cm² above the band gap of 1.54 eV, of which a film 500 nm thick on a mirror, with no reflection at its front, absorbs 19.6. With only the radiative loss of a perfect absorber with that gap, a film's efficiency would be 22.3%.", "The remaining notes are on the crystal's structure and ground state.", "At its size, the gap in r²SCAN is typically 20 to 40% too narrow, by our tests, and can be under half the real one."]}, "run_times": {"this_property": ["HSE06 single point with band energies (10 atoms, 5×5×5 k-mesh, bands at 6 k-points): 42 s on 16 vCPUs (Intel Xeon).", "r²SCAN single point with independent-particle optics (10 atoms, 320 k-points, 72 bands, k·p interpolation between the k-points): 53 s on 4 vCPUs (Intel Xeon).", "r²SCAN single point with independent-particle optics (10 atoms, 320 k-points, 1 k-point for the optics, 14 empty bands): 39 s on 4 vCPUs (Intel Xeon).", "Together these used 17 vCPU-minutes."]}}